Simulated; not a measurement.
{"material": "amorphous GaScO₃ on 4H-SiC", "family": "amorphous insulators on GaN and silicon carbide", "design": {"channel": "4H-SiC", "host": "Ga", "guest": "Sc", "share": 0.5, "nitrogen": 0}, "what": "one periodic stack of amorphous GaScO₃ and 4H-SiC(0001), with two interfaces", "formula": "Ga21Sc21C120H24O75Si120", "method": "Quenched from the melt with the learned potential PET-MAD, and partly relaxed in r²SCAN with the channel's inner planes held. The barriers use this stack's line-up, HSE06 edges for the channel, and dielectric-dependent PBE0 edges for the vibrating glass. The channel is two mirrored halves, whose backs are capped with hydrogen and face each other across a gap.", "check_against_measurements": {"summary": "Barriers for holes were compared with 18 photoemission values from three groups, mostly of simple oxides on GaN. A change of insulator within one group's values was 0.63 eV off, against 1.03 eV for predicting no change, but among the metal oxides alone it was hardly better than predicting no change. Barriers for electrons failed the same check (1.6 eV off, no better than no change), and oxynitrides, the interface's own dipole and the other properties are unchecked.", "properties": {"barrier for holes": {"bar": "missed, with an error in a change of 0.63 eV, where 0.5 was allowed and predicting no change gives 1.03", "least_change_taken_as_resolved": "0.65 eV"}}, "failed": {"barrier for electrons": "an error in a change of 1.63 eV, against a bar of 0.50 and 1.60 for predicting no change"}}, "known_limit": "Against 12 measured cases on GaN and SiC, ten of this method's conduction edges were within about 0.8 eV, as often high as low. MgO's was about 3 eV too low, and that of an oxide of Al and Ti 1.5 eV too high. So a change in the barrier for electrons between insulators was no better than predicting none.", "caveats": ["By our own rule, a cell is partly crystallised if its cations' strongest Bragg peak is over half a perfect crystal's. Glassy ones have 0.15 to 0.4 of it, and some lie between.", "The hybrid's gaps of these glasses can miss those of real films by about 2 eV either way. Silica's is 9.9 eV against a measured 8.9 (Afanas'ev and Stesmans, 2000), and MgO's barriers on GaN are 2.3 eV for holes and 0.1 for electrons, against a measured 1.2 and 2.8 (Supardan and colleagues, 2019)."], "quench_ps": 14.4, "partly_crystallised": false, "strongest_bragg_peak_of_the_cations": 0.298, "barriers_ev": {"electrons": 0.188, "holes": 2.103}, "r2scan_gap_at_one_k_point_ev": 3.033, "largest_force_left_ev_angstrom": 0.041, "structure_from_learned_potential": {"lattice_angstrom": [[9.228, 5.328, 0.0], [-9.228, 5.328, 0.0], [0.0, 0.0, 43.451]], "sites_fractional": [["Si", 0.001, 0.5003, 0.6299], ["Si", 0.1662, 0.8334, 0.6296], ["Si", 0.0056, 0.0026, 0.6317], ["Si", 0.1677, 0.3381, 0.6301], ["Si", 0.3348, 0.6676, 0.6296], ["Si", 0.3368, 0.1727, 0.6307], ["Si", 0.5024, 0.5038, 0.6315], ["Si", 0.668, 0.8343, 0.632], ["Si", 0.5, 0.9997, 0.6303], ["Si", 0.6713, 0.3397, 0.6304], ["Si", 0.8356, 0.6706, 0.6305], ["Si", 0.8338, 0.1703, 0.6321], ["C", 0.1678, 0.667, 0.6157], ["C", 0.3339, 0.0021, 0.6166], ["C", 0.1681, 0.17, 0.6164], ["C", 0.3357, 0.5021, 0.6159], ["C", 0.5021, 0.8343, 0.6162], ["C", 0.5037, 0.3378, 0.6165], ["C", 0.669, 0.6693, 0.6166], ["C", 0.8361, 0.0027, 0.6183], ["C", 0.6671, 0.1688, 0.6167], ["C", 0.8368, 0.5046, 0.616], ["C", 0.001, 0.8359, 0.6159], ["C", 0.9991, 0.3338, 0.6159], ["Si", 0.1667, 0.6665, 0.5725], ["Si", 0.3335, 0.0005, 0.5729], ["Si", 0.1666, 0.167, 0.573], ["Si", 0.3339, 0.5003, 0.5727], ["Si", 0.5005, 0.8333, 0.5728], ["Si", 0.5006, 0.3342, 0.573], ["Si", 0.6669, 0.6671, 0.5731], ["Si", 0.8339, 0.0005, 0.5737], ["Si", 0.6667, 0.167, 0.573], ["Si", 0.8338, 0.5009, 0.5726], ["Si", 0.9999, 0.8339, 0.5726], ["Si", 0.9995, 0.3331, 0.5727], ["C", 0.1667, 0.5, 0.5584], ["C", 0.3333, 0.8333, 0.5584], ["C", 0.1667, 1.0, 0.5584], ["C", 0.3333, 0.3333, 0.5584], ["C", 0.5, 0.6667, 0.5584], ["C", 0.5, 0.1667, 0.5584], ["C", 0.6667, 0.5, 0.5584], ["C", 0.8333, 0.8333, 0.5584], ["C", 0.6667, 1.0, 0.5584], ["C", 0.8333, 0.3333, 0.5584], ["C", 0.0, 0.6667, 0.5584], ["C", 0.0, 0.1667, 0.5584], ["Si", 0.1667, 0.5, 0.5148], ["Si", 0.3333, 0.8333, 0.5148], ["Si", 0.1667, 1.0, 0.5148], ["Si", 0.3333, 0.3333, 0.5148], ["Si", 0.5, 0.6667, 0.5148], ["Si", 0.5, 0.1667, 0.5148], ["Si", 0.6667, 0.5, 0.5148], ["Si", 0.8333, 0.8333, 0.5148], ["Si", 0.6667, 1.0, 0.5148], ["Si", 0.8333, 0.3333, 0.5148], ["Si", 0.0, 0.6667, 0.5148], ["Si", 0.0, 0.1667, 0.5148], ["C", 0.1667, 0.6667, 0.5003], ["C", 0.3333, 0.0, 0.5003], ["C", 0.1667, 0.1667, 0.5003], ["C", 0.3333, 0.5, 0.5003], ["C", 0.5, 0.8333, 0.5003], ["C", 0.5, 0.3333, 0.5003], ["C", 0.6667, 0.6667, 0.5003], ["C", 0.8333, 0.0, 0.5003], ["C", 0.6667, 0.1667, 0.5003], ["C", 0.8333, 0.5, 0.5003], ["C", 0.0, 0.8333, 0.5003], ["C", 0.0, 0.3333, 0.5003], ["Si", 0.1667, 0.6667, 0.4568], ["Si", 0.3333, 0.0, 0.4568], ["Si", 0.1667, 0.1667, 0.4568], ["Si", 0.3333, 0.5, 0.4568], ["Si", 0.5, 0.8333, 0.4568], ["Si", 0.5, 0.3333, 0.4568], ["Si", 0.6667, 0.6667, 0.4568], ["Si", 0.8333, 0.0, 0.4568], ["Si", 0.6667, 0.1667, 0.4568], ["Si", 0.8333, 0.5, 0.4568], ["Si", 0.0, 0.8333, 0.4568], ["Si", 0.0, 0.3333, 0.4568], ["C", 1.0, 0.5, 0.4425], ["C", 0.1667, 0.8333, 0.4425], ["C", 0.0, 0.0, 0.4425], ["C", 0.1667, 0.3333, 0.4425], ["C", 0.3333, 0.6667, 0.4425], ["C", 0.3333, 0.1667, 0.4425], ["C", 0.5, 0.5, 0.4425], ["C", 0.6667, 0.8333, 0.4425], ["C", 0.5, 1.0, 0.4425], ["C", 0.6667, 0.3333, 0.4425], ["C", 0.8333, 0.6667, 0.4425], ["C", 0.8333, 0.1667, 0.4425], ["Si", 1.0, 0.5, 0.3989], ["Si", 0.1667, 0.8333, 0.3989], ["Si", 0.0, 0.0, 0.3989], ["Si", 0.1667, 0.3333, 0.3989], ["Si", 0.3333, 0.6667, 0.3989], ["Si", 0.3333, 0.1667, 0.3989], ["Si", 0.5, 0.5, 0.3989], ["Si", 0.6667, 0.8333, 0.3989], ["Si", 0.5, 1.0, 0.3989], ["Si", 0.6667, 0.3333, 0.3989], ["Si", 0.8333, 0.6667, 0.3989], ["Si", 0.8333, 0.1667, 0.3989], ["C", 0.1667, 0.6667, 0.3844], ["C", 0.3333, 0.0, 0.3844], ["C", 0.1667, 0.1667, 0.3844], ["C", 0.3333, 0.5, 0.3844], ["C", 0.5, 0.8333, 0.3844], ["C", 0.5, 0.3333, 0.3844], ["C", 0.6667, 0.6667, 0.3844], ["C", 0.8333, 0.0, 0.3844], ["C", 0.6667, 0.1667, 0.3844], ["C", 0.8333, 0.5, 0.3844], ["C", 0.0, 0.8333, 0.3844], ["C", 0.0, 0.3333, 0.3844], ["H", 0.1667, 0.6667, 0.3598], ["H", 0.3333, 0.0, 0.3598], ["H", 0.1667, 0.1667, 0.3598], ["H", 0.3333, 0.5, 0.3598], ["H", 0.5, 0.8333, 0.3598], ["H", 0.5, 0.3333, 0.3598], ["H", 0.6667, 0.6667, 0.3598], ["H", 0.8333, 0.0, 0.3598], ["H", 0.6667, 0.1667, 0.3598], ["H", 0.8333, 0.5, 0.3598], ["H", 0.0, 0.8333, 0.3598], ["H", 0.0, 0.3333, 0.3598], ["Si", 0.9989, 0.4978, 0.0002], ["Si", 0.1663, 0.8319, 0.9981], ["Si", 0.0048, 0.9992, 0.9986], ["Si", 0.1633, 0.3311, 0.9993], ["Si", 0.3322, 0.6684, 0.9995], ["Si", 0.3359, 0.1684, 0.9998], ["Si", 0.497, 0.5005, 0.0018], ["Si", 0.6668, 0.8304, 0.0], ["Si", 0.5043, 0.0007, 0.9986], ["Si", 0.6721, 0.3369, 0.0002], ["Si", 0.8306, 0.6631, 0.0009], ["Si", 0.8349, 0.1653, 0.0005], ["C", 0.166, 0.6668, 0.0139], ["C", 0.3352, 0.9995, 0.0128], ["C", 0.1683, 0.1664, 0.014], ["C", 0.3294, 0.4997, 0.0142], ["C", 0.501, 0.8337, 0.0143], ["C", 0.5024, 0.334, 0.0142], ["C", 0.6652, 0.6657, 0.0152], ["C", 0.8357, 0.998, 0.0135], ["C", 0.6681, 0.167, 0.0138], ["C", 0.8346, 0.4998, 0.0155], ["C", 0.0007, 0.8322, 0.0138], ["C", 0.9991, 0.3312, 0.0149], ["Si", 0.1665, 0.667, 0.0575], ["Si", 0.3336, 0.9996, 0.0572], ["Si", 0.1667, 0.1664, 0.0576], ["Si", 0.3321, 0.5, 0.0578], ["Si", 0.5, 0.8335, 0.0577], ["Si", 0.5004, 0.3333, 0.0579], ["Si", 0.6665, 0.6668, 0.0583], ["Si", 0.8341, 0.9995, 0.0575], ["Si", 0.6668, 0.1666, 0.0577], ["Si", 0.8336, 0.4999, 0.0583], ["Si", 0.0006, 0.8334, 0.0575], ["Si", 0.9998, 0.3329, 0.058], ["C", 0.1667, 0.5, 0.0723], ["C", 0.3333, 0.8333, 0.0723], ["C", 0.1667, 1.0, 0.0723], ["C", 0.3333, 0.3333, 0.0723], ["C", 0.5, 0.6667, 0.0723], ["C", 0.5, 0.1667, 0.0723], ["C", 0.6667, 0.5, 0.0723], ["C", 0.8333, 0.8333, 0.0723], ["C", 0.6667, 1.0, 0.0723], ["C", 0.8333, 0.3333, 0.0723], ["C", 0.0, 0.6667, 0.0723], ["C", 0.0, 0.1667, 0.0723], ["Si", 0.1667, 0.5, 0.1159], ["Si", 0.3333, 0.8333, 0.1159], ["Si", 0.1667, 1.0, 0.1159], ["Si", 0.3333, 0.3333, 0.1159], ["Si", 0.5, 0.6667, 0.1159], ["Si", 0.5, 0.1667, 0.1159], ["Si", 0.6667, 0.5, 0.1159], ["Si", 0.8333, 0.8333, 0.1159], ["Si", 0.6667, 1.0, 0.1159], ["Si", 0.8333, 0.3333, 0.1159], ["Si", 0.0, 0.6667, 0.1159], ["Si", 0.0, 0.1667, 0.1159], ["C", 0.1667, 0.6667, 0.1304], ["C", 0.3333, 0.0, 0.1304], ["C", 0.1667, 0.1667, 0.1304], ["C", 0.3333, 0.5, 0.1304], ["C", 0.5, 0.8333, 0.1304], ["C", 0.5, 0.3333, 0.1304], ["C", 0.6667, 0.6667, 0.1304], ["C", 0.8333, 0.0, 0.1304], ["C", 0.6667, 0.1667, 0.1304], ["C", 0.8333, 0.5, 0.1304], ["C", 0.0, 0.8333, 0.1304], ["C", 0.0, 0.3333, 0.1304], ["Si", 0.1667, 0.6667, 0.1739], ["Si", 0.3333, 0.0, 0.1739], ["Si", 0.1667, 0.1667, 0.1739], ["Si", 0.3333, 0.5, 0.1739], ["Si", 0.5, 0.8333, 0.1739], ["Si", 0.5, 0.3333, 0.1739], ["Si", 0.6667, 0.6667, 0.1739], ["Si", 0.8333, 0.0, 0.1739], ["Si", 0.6667, 0.1667, 0.1739], ["Si", 0.8333, 0.5, 0.1739], ["Si", 0.0, 0.8333, 0.1739], ["Si", 0.0, 0.3333, 0.1739], ["C", 1.0, 0.5, 0.1882], ["C", 0.1667, 0.8333, 0.1882], ["C", 0.0, 0.0, 0.1882], ["C", 0.1667, 0.3333, 0.1882], ["C", 0.3333, 0.6667, 0.1882], ["C", 0.3333, 0.1667, 0.1882], ["C", 0.5, 0.5, 0.1882], ["C", 0.6667, 0.8333, 0.1882], ["C", 0.5, 1.0, 0.1882], ["C", 0.6667, 0.3333, 0.1882], ["C", 0.8333, 0.6667, 0.1882], ["C", 0.8333, 0.1667, 0.1882], ["Si", 1.0, 0.5, 0.2318], ["Si", 0.1667, 0.8333, 0.2318], ["Si", 0.0, 0.0, 0.2318], ["Si", 0.1667, 0.3333, 0.2318], ["Si", 0.3333, 0.6667, 0.2318], ["Si", 0.3333, 0.1667, 0.2318], ["Si", 0.5, 0.5, 0.2318], ["Si", 0.6667, 0.8333, 0.2318], ["Si", 0.5, 1.0, 0.2318], ["Si", 0.6667, 0.3333, 0.2318], ["Si", 0.8333, 0.6667, 0.2318], ["Si", 0.8333, 0.1667, 0.2318], ["C", 0.1667, 0.6667, 0.2463], ["C", 0.3333, 0.0, 0.2463], ["C", 0.1667, 0.1667, 0.2463], ["C", 0.3333, 0.5, 0.2463], ["C", 0.5, 0.8333, 0.2463], ["C", 0.5, 0.3333, 0.2463], ["C", 0.6667, 0.6667, 0.2463], ["C", 0.8333, 0.0, 0.2463], ["C", 0.6667, 0.1667, 0.2463], ["C", 0.8333, 0.5, 0.2463], ["C", 0.0, 0.8333, 0.2463], ["C", 0.0, 0.3333, 0.2463], ["H", 0.1667, 0.6667, 0.2709], ["H", 0.3333, 0.0, 0.2709], ["H", 0.1667, 0.1667, 0.2709], ["H", 0.3333, 0.5, 0.2709], ["H", 0.5, 0.8333, 0.2709], ["H", 0.5, 0.3333, 0.2709], ["H", 0.6667, 0.6667, 0.2709], ["H", 0.8333, 0.0, 0.2709], ["H", 0.6667, 0.1667, 0.2709], ["H", 0.8333, 0.5, 0.2709], ["H", 0.0, 0.8333, 0.2709], ["H", 0.0, 0.3333, 0.2709], ["O", 0.1345, 0.3141, 0.7883], ["O", 0.6927, 0.529, 0.718], ["O", 0.4994, 0.1974, 0.724], ["Sc", 0.7129, 0.0396, 0.7596], ["Ga", 0.6819, 0.9837, 0.9386], ["Sc", 0.3354, 0.8439, 0.933], ["O", 0.8607, 0.8234, 0.7215], ["O", 0.0498, 0.0324, 0.7774], ["Ga", 0.2057, 0.6523, 0.7514], ["O", 0.0026, 0.5003, 0.6684], ["O", 0.2575, 0.7331, 0.89], ["O", 0.3835, 0.9933, 0.8944], ["Ga", 0.3938, 0.8628, 0.7972], ["Ga", 0.6611, 0.6796, 0.8753], ["O", 0.1474, 0.5356, 0.836], ["O", 0.3376, 0.682, 0.9615], ["O", 0.1592, 0.2495, 0.7176], ["Sc", 0.1932, 0.1765, 0.8149], ["O", 0.507, 0.215, 0.8367], ["O", 0.3458, 0.1821, 0.9617], ["O", 0.8244, 0.8101, 0.8989], ["O", 0.9973, 0.7019, 0.8486], ["O", 0.9, 0.158, 0.7363], ["O", 0.5686, 0.5583, 0.9084], ["Ga", 0.193, 0.1267, 0.6939], ["O", 0.3174, 0.7991, 0.7181], ["O", 0.1116, 0.9519, 0.9058], ["Ga", 0.5008, 0.8349, 0.6955], ["Ga", 0.2743, 0.5918, 0.8681], ["Ga", 0.1657, 0.667, 0.6901], ["O", 0.6904, 0.3535, 0.668], ["O", 0.0262, 0.9972, 0.6697], ["O", 0.1699, 0.5128, 0.7205], ["Sc", 0.9454, 0.7852, 0.9319], ["O", 0.1505, 0.3185, 0.9619], ["O", 0.8313, 0.1555, 0.9621], ["Ga", 0.0152, 0.8297, 0.6981], ["Sc", 0.6416, 0.1749, 0.6958], ["Ga", 0.0643, 0.1822, 0.7549], ["O", 0.5384, 0.5723, 0.7987], ["O", 0.6822, 0.3498, 0.9621], ["O", 0.8381, 0.6746, 0.669], ["Sc", 0.5442, 0.4027, 0.8164], ["Sc", 0.5433, 0.3899, 0.935], ["Ga", 0.1925, 0.108, 0.9341], ["O", 0.2911, 0.4979, 0.9017], ["O", 0.3671, 0.2833, 0.7895], ["O", 0.0929, 0.9897, 0.8443], ["O", 0.6672, 0.3897, 0.7774], ["O", 0.6419, 0.1027, 0.8679], ["O", 0.8328, 0.3497, 0.8444], ["O", 0.8331, 0.1846, 0.6699], ["O", 0.5685, 0.9306, 0.8217], ["Sc", 0.997, 0.3084, 0.7008], ["Sc", 0.8351, 0.5123, 0.8703], ["O", 0.4882, 0.6968, 0.8575], ["O", 0.9621, 0.1825, 0.85], ["Sc", 0.6147, 0.7714, 0.8131], ["O", 0.6598, 0.8268, 0.6698], ["O", 0.9348, 0.3507, 0.9086], ["O", 0.8263, 0.0694, 0.9075], ["O", 0.0102, 0.6602, 0.7145], ["Sc", 0.9983, 0.343, 0.8185], ["Sc", 0.9549, 0.0095, 0.8805], ["O", 0.1667, 0.3502, 0.6675], ["Ga", 0.998, 0.2529, 0.9345], ["Sc", 0.3613, 0.9914, 0.7394], ["Sc", 0.3544, 0.4729, 0.777], ["Ga", 0.895, 0.855, 0.7632], ["O", 0.3428, 0.1861, 0.6678], ["O", 0.9279, 0.7424, 0.7914], ["O", 0.9304, 0.6126, 0.9101], ["O", 0.3532, 0.6746, 0.7806], ["Sc", 0.4709, 0.6417, 0.9331], ["Sc", 0.5157, 0.1958, 0.8816], ["Sc", 0.1855, 0.871, 0.8716], ["O", 0.9929, 0.4839, 0.9633], ["O", 0.1081, 0.1942, 0.9076], ["O", 0.6845, 0.5451, 0.8509], ["Ga", 0.282, 0.3336, 0.8868], ["O", 0.1786, 0.9823, 0.7194], ["O", 0.5169, 0.9974, 0.9603], ["O", 0.0199, 0.9976, 0.9604], ["O", 0.5023, 0.5154, 0.6688], ["O", 0.1704, 0.8344, 0.96], ["O", 0.3295, 0.6698, 0.668], ["O", 0.809, 0.2272, 0.7881], ["O", 0.5092, 0.0392, 0.777], ["Ga", 0.5542, 0.3757, 0.7417], ["O", 0.2916, 0.8464, 0.8337], ["O", 0.8194, 0.6527, 0.964], ["O", 0.3067, 0.3329, 0.8459], ["O", 0.7378, 0.8777, 0.7757], ["O", 0.4875, 0.503, 0.9643], ["Ga", 0.9322, 0.818, 0.829], ["O", 0.6616, 0.8253, 0.9619], ["Sc", 0.3444, 0.4861, 0.7002], ["Ga", 0.8333, 0.3895, 0.764], ["Ga", 0.6765, 0.6854, 0.7002], ["O", 0.4151, 0.4284, 0.7377], ["O", 0.6833, 0.3626, 0.9034], ["Ga", 0.8397, 0.2138, 0.8772], ["Sc", 0.6411, 0.1554, 0.8198], ["O", 0.7823, 0.8397, 0.8429], ["O", 0.5967, 0.9986, 0.7218], ["O", 0.2191, 0.8176, 0.773], ["O", 0.1529, 0.8167, 0.6671], ["O", 0.0196, 0.5162, 0.7785], ["O", 0.5271, 0.8448, 0.9132], ["Ga", 0.8539, 0.4431, 0.9342], ["Ga", 0.8339, 0.5108, 0.6957], ["O", 0.5051, 0.9932, 0.6681], ["Sc", 0.4828, 0.8884, 0.8691], ["Sc", 0.0956, 0.6836, 0.8096], ["O", 0.826, 0.3539, 0.7213], ["O", 0.5123, 0.6866, 0.7159], ["O", 0.3796, 0.2513, 0.9058]]}, "structure_after_r2scan": {"lattice_angstrom": [[9.228, 5.328, 0.0], [-9.228, 5.328, 0.0], [0.0, 0.0, 43.451]], "sites_fractional": [["Si", 0.0006, 0.5001, 0.6298], ["Si", 0.1657, 0.833, 0.6298], ["Si", 0.0053, 0.0017, 0.6316], ["Si", 0.1675, 0.3379, 0.6302], ["Si", 0.3344, 0.6676, 0.6296], ["Si", 0.3361, 0.1723, 0.6309], ["Si", 0.5017, 0.5034, 0.6314], ["Si", 0.6676, 0.8339, 0.6317], ["Si", 0.4994, 0.999, 0.6302], ["Si", 0.6705, 0.3391, 0.6303], ["Si", 0.8351, 0.6704, 0.6302], ["Si", 0.8336, 0.1696, 0.6319], ["C", 0.1675, 0.667, 0.6158], ["C", 0.3334, 0.0019, 0.6169], ["C", 0.1677, 0.1698, 0.6166], ["C", 0.3352, 0.502, 0.616], ["C", 0.5017, 0.834, 0.6162], ["C", 0.503, 0.3372, 0.6166], ["C", 0.6684, 0.6689, 0.6165], ["C", 0.8359, 0.0021, 0.6183], ["C", 0.6666, 0.1684, 0.6167], ["C", 0.8363, 0.5042, 0.616], ["C", 0.0009, 0.8354, 0.6159], ["C", 0.9992, 0.3338, 0.616], ["Si", 0.1667, 0.6664, 0.5725], ["Si", 0.3333, 0.0004, 0.573], ["Si", 0.1665, 0.167, 0.573], ["Si", 0.3338, 0.5002, 0.5727], ["Si", 0.5004, 0.8332, 0.5728], ["Si", 0.5005, 0.3341, 0.573], ["Si", 0.6668, 0.667, 0.573], ["Si", 0.8339, 0.0004, 0.5736], ["Si", 0.6666, 0.1669, 0.573], ["Si", 0.8338, 0.5008, 0.5726], ["Si", 0.9999, 0.8338, 0.5726], ["Si", 0.9995, 0.333, 0.5727], ["C", 0.1667, 0.5, 0.5584], ["C", 0.3333, 0.8333, 0.5584], ["C", 0.1667, 1.0, 0.5584], ["C", 0.3333, 0.3333, 0.5584], ["C", 0.5, 0.6667, 0.5584], ["C", 0.5, 0.1667, 0.5584], ["C", 0.6667, 0.5, 0.5584], ["C", 0.8333, 0.8333, 0.5584], ["C", 0.6667, 1.0, 0.5584], ["C", 0.8333, 0.3333, 0.5584], ["C", 0.0, 0.6667, 0.5584], ["C", 0.0, 0.1667, 0.5584], ["Si", 0.1667, 0.5, 0.5148], ["Si", 0.3333, 0.8333, 0.5148], ["Si", 0.1667, 1.0, 0.5148], ["Si", 0.3333, 0.3333, 0.5148], ["Si", 0.5, 0.6667, 0.5148], ["Si", 0.5, 0.1667, 0.5148], ["Si", 0.6667, 0.5, 0.5148], ["Si", 0.8333, 0.8333, 0.5148], ["Si", 0.6667, 1.0, 0.5148], ["Si", 0.8333, 0.3333, 0.5148], ["Si", 0.0, 0.6667, 0.5148], ["Si", 0.0, 0.1667, 0.5148], ["C", 0.1667, 0.6667, 0.5003], ["C", 0.3333, 0.0, 0.5003], ["C", 0.1667, 0.1667, 0.5003], ["C", 0.3333, 0.5, 0.5003], ["C", 0.5, 0.8333, 0.5003], ["C", 0.5, 0.3333, 0.5003], ["C", 0.6667, 0.6667, 0.5003], ["C", 0.8333, 0.0, 0.5003], ["C", 0.6667, 0.1667, 0.5003], ["C", 0.8333, 0.5, 0.5003], ["C", 0.0, 0.8333, 0.5003], ["C", 0.0, 0.3333, 0.5003], ["Si", 0.1667, 0.6667, 0.4568], ["Si", 0.3333, 0.0, 0.4568], ["Si", 0.1667, 0.1667, 0.4568], ["Si", 0.3333, 0.5, 0.4568], ["Si", 0.5, 0.8333, 0.4568], ["Si", 0.5, 0.3333, 0.4568], ["Si", 0.6667, 0.6667, 0.4568], ["Si", 0.8333, 0.0, 0.4568], ["Si", 0.6667, 0.1667, 0.4568], ["Si", 0.8333, 0.5, 0.4568], ["Si", 0.0, 0.8333, 0.4568], ["Si", 0.0, 0.3333, 0.4568], ["C", 1.0, 0.5, 0.4425], ["C", 0.1667, 0.8333, 0.4425], ["C", 0.0, 0.0, 0.4425], ["C", 0.1667, 0.3333, 0.4425], ["C", 0.3333, 0.6667, 0.4425], ["C", 0.3333, 0.1667, 0.4425], ["C", 0.5, 0.5, 0.4425], ["C", 0.6667, 0.8333, 0.4425], ["C", 0.5, 1.0, 0.4425], ["C", 0.6667, 0.3333, 0.4425], ["C", 0.8333, 0.6667, 0.4425], ["C", 0.8333, 0.1667, 0.4425], ["Si", 1.0, 0.5, 0.3989], ["Si", 0.1667, 0.8333, 0.3989], ["Si", 0.0, 0.0, 0.3989], ["Si", 0.1667, 0.3333, 0.3989], ["Si", 0.3333, 0.6667, 0.3989], ["Si", 0.3333, 0.1667, 0.3989], ["Si", 0.5, 0.5, 0.3989], ["Si", 0.6667, 0.8333, 0.3989], ["Si", 0.5, 1.0, 0.3989], ["Si", 0.6667, 0.3333, 0.3989], ["Si", 0.8333, 0.6667, 0.3989], ["Si", 0.8333, 0.1667, 0.3989], ["C", 0.1667, 0.6667, 0.3844], ["C", 0.3333, 0.0, 0.3844], ["C", 0.1667, 0.1667, 0.3844], ["C", 0.3333, 0.5, 0.3844], ["C", 0.5, 0.8333, 0.3844], ["C", 0.5, 0.3333, 0.3844], ["C", 0.6667, 0.6667, 0.3844], ["C", 0.8333, 0.0, 0.3844], ["C", 0.6667, 0.1667, 0.3844], ["C", 0.8333, 0.5, 0.3844], ["C", 0.0, 0.8333, 0.3844], ["C", 0.0, 0.3333, 0.3844], ["H", 0.1667, 0.6667, 0.3598], ["H", 0.3333, 0.0, 0.3598], ["H", 0.1667, 0.1667, 0.3598], ["H", 0.3333, 0.5, 0.3598], ["H", 0.5, 0.8333, 0.3598], ["H", 0.5, 0.3333, 0.3598], ["H", 0.6667, 0.6667, 0.3598], ["H", 0.8333, 0.0, 0.3598], ["H", 0.6667, 0.1667, 0.3598], ["H", 0.8333, 0.5, 0.3598], ["H", 0.0, 0.8333, 0.3598], ["H", 0.0, 0.3333, 0.3598], ["Si", 0.9959, 0.4929, 0.0001], ["Si", 0.1628, 0.8297, 0.9984], ["Si", 0.0009, 0.9968, 0.9993], ["Si", 0.1641, 0.331, 0.0005], ["Si", 0.3296, 0.6666, 0.9999], ["Si", 0.3325, 0.1666, 0.9995], ["Si", 0.4958, 0.4997, 0.0018], ["Si", 0.664, 0.8286, 0.0001], ["Si", 0.5015, 0.9988, 0.9989], ["Si", 0.668, 0.335, 0.0003], ["Si", 0.8291, 0.6615, 0.0012], ["Si", 0.8327, 0.1629, 0.0003], ["C", 0.1624, 0.6635, 0.0137], ["C", 0.3327, 0.9982, 0.0127], ["C", 0.1661, 0.1646, 0.0142], ["C", 0.3292, 0.4995, 0.0147], ["C", 0.4987, 0.8322, 0.0144], ["C", 0.4992, 0.3322, 0.0141], ["C", 0.664, 0.6644, 0.0152], ["C", 0.8327, 0.9962, 0.0137], ["C", 0.6663, 0.1659, 0.0136], ["C", 0.833, 0.4975, 0.0153], ["C", 0.9984, 0.8305, 0.0142], ["C", 0.9977, 0.3289, 0.015], ["Si", 0.1656, 0.6661, 0.0575], ["Si", 0.3332, 0.9994, 0.0571], ["Si", 0.1664, 0.166, 0.0577], ["Si", 0.3323, 0.5002, 0.058], ["Si", 0.4996, 0.8331, 0.0577], ["Si", 0.4998, 0.3329, 0.0579], ["Si", 0.6662, 0.6666, 0.0583], ["Si", 0.8334, 0.9991, 0.0576], ["Si", 0.6666, 0.1664, 0.0576], ["Si", 0.8335, 0.4995, 0.0582], ["Si", 0.0001, 0.8329, 0.0577], ["Si", 0.9995, 0.3324, 0.0581], ["C", 0.1667, 0.5, 0.0723], ["C", 0.3333, 0.8333, 0.0723], ["C", 0.1667, 1.0, 0.0723], ["C", 0.3333, 0.3333, 0.0723], ["C", 0.5, 0.6667, 0.0723], ["C", 0.5, 0.1667, 0.0723], ["C", 0.6667, 0.5, 0.0723], ["C", 0.8333, 0.8333, 0.0723], ["C", 0.6667, 1.0, 0.0723], ["C", 0.8333, 0.3333, 0.0723], ["C", 0.0, 0.6667, 0.0723], ["C", 0.0, 0.1667, 0.0723], ["Si", 0.1667, 0.5, 0.1159], ["Si", 0.3333, 0.8333, 0.1159], ["Si", 0.1667, 1.0, 0.1159], ["Si", 0.3333, 0.3333, 0.1159], ["Si", 0.5, 0.6667, 0.1159], ["Si", 0.5, 0.1667, 0.1159], ["Si", 0.6667, 0.5, 0.1159], ["Si", 0.8333, 0.8333, 0.1159], ["Si", 0.6667, 1.0, 0.1159], ["Si", 0.8333, 0.3333, 0.1159], ["Si", 0.0, 0.6667, 0.1159], ["Si", 0.0, 0.1667, 0.1159], ["C", 0.1667, 0.6667, 0.1304], ["C", 0.3333, 0.0, 0.1304], ["C", 0.1667, 0.1667, 0.1304], ["C", 0.3333, 0.5, 0.1304], ["C", 0.5, 0.8333, 0.1304], ["C", 0.5, 0.3333, 0.1304], ["C", 0.6667, 0.6667, 0.1304], ["C", 0.8333, 0.0, 0.1304], ["C", 0.6667, 0.1667, 0.1304], ["C", 0.8333, 0.5, 0.1304], ["C", 0.0, 0.8333, 0.1304], ["C", 0.0, 0.3333, 0.1304], ["Si", 0.1667, 0.6667, 0.1739], ["Si", 0.3333, 0.0, 0.1739], ["Si", 0.1667, 0.1667, 0.1739], ["Si", 0.3333, 0.5, 0.1739], ["Si", 0.5, 0.8333, 0.1739], ["Si", 0.5, 0.3333, 0.1739], ["Si", 0.6667, 0.6667, 0.1739], ["Si", 0.8333, 0.0, 0.1739], ["Si", 0.6667, 0.1667, 0.1739], ["Si", 0.8333, 0.5, 0.1739], ["Si", 0.0, 0.8333, 0.1739], ["Si", 0.0, 0.3333, 0.1739], ["C", 1.0, 0.5, 0.1882], ["C", 0.1667, 0.8333, 0.1882], ["C", 0.0, 0.0, 0.1882], ["C", 0.1667, 0.3333, 0.1882], ["C", 0.3333, 0.6667, 0.1882], ["C", 0.3333, 0.1667, 0.1882], ["C", 0.5, 0.5, 0.1882], ["C", 0.6667, 0.8333, 0.1882], ["C", 0.5, 1.0, 0.1882], ["C", 0.6667, 0.3333, 0.1882], ["C", 0.8333, 0.6667, 0.1882], ["C", 0.8333, 0.1667, 0.1882], ["Si", 1.0, 0.5, 0.2318], ["Si", 0.1667, 0.8333, 0.2318], ["Si", 0.0, 0.0, 0.2318], ["Si", 0.1667, 0.3333, 0.2318], ["Si", 0.3333, 0.6667, 0.2318], ["Si", 0.3333, 0.1667, 0.2318], ["Si", 0.5, 0.5, 0.2318], ["Si", 0.6667, 0.8333, 0.2318], ["Si", 0.5, 1.0, 0.2318], ["Si", 0.6667, 0.3333, 0.2318], ["Si", 0.8333, 0.6667, 0.2318], ["Si", 0.8333, 0.1667, 0.2318], ["C", 0.1667, 0.6667, 0.2463], ["C", 0.3333, 0.0, 0.2463], ["C", 0.1667, 0.1667, 0.2463], ["C", 0.3333, 0.5, 0.2463], ["C", 0.5, 0.8333, 0.2463], ["C", 0.5, 0.3333, 0.2463], ["C", 0.6667, 0.6667, 0.2463], ["C", 0.8333, 0.0, 0.2463], ["C", 0.6667, 0.1667, 0.2463], ["C", 0.8333, 0.5, 0.2463], ["C", 0.0, 0.8333, 0.2463], ["C", 0.0, 0.3333, 0.2463], ["H", 0.1667, 0.6667, 0.2709], ["H", 0.3333, 0.0, 0.2709], ["H", 0.1667, 0.1667, 0.2709], ["H", 0.3333, 0.5, 0.2709], ["H", 0.5, 0.8333, 0.2709], ["H", 0.5, 0.3333, 0.2709], ["H", 0.6667, 0.6667, 0.2709], ["H", 0.8333, 0.0, 0.2709], ["H", 0.6667, 0.1667, 0.2709], ["H", 0.8333, 0.5, 0.2709], ["H", 0.0, 0.8333, 0.2709], ["H", 0.0, 0.3333, 0.2709], ["O", 0.1244, 0.3085, 0.7879], ["O", 0.6918, 0.5293, 0.7166], ["O", 0.5011, 0.1949, 0.7234], ["Sc", 0.7076, 0.0382, 0.7596], ["Ga", 0.6719, 0.9794, 0.9391], ["Sc", 0.3265, 0.8407, 0.9332], ["O", 0.8579, 0.8226, 0.7214], ["O", 0.0429, 0.0294, 0.7773], ["Ga", 0.2017, 0.6491, 0.752], ["O", 0.0015, 0.4993, 0.6685], ["O", 0.247, 0.7314, 0.8898], ["O", 0.3706, 0.992, 0.8945], ["Ga", 0.3839, 0.8623, 0.7978], ["Ga", 0.6477, 0.6696, 0.8748], ["O", 0.1308, 0.5363, 0.8371], ["O", 0.3302, 0.6783, 0.962], ["O", 0.1535, 0.2451, 0.7176], ["Sc", 0.1807, 0.17, 0.8152], ["O", 0.5006, 0.219, 0.8354], ["O", 0.3375, 0.1804, 0.9612], ["O", 0.8124, 0.7996, 0.8987], ["O", 0.9844, 0.6981, 0.8491], ["O", 0.8937, 0.1573, 0.736], ["O", 0.5529, 0.5505, 0.9078], ["Ga", 0.1908, 0.125, 0.6938], ["O", 0.3152, 0.7951, 0.7183], ["O", 0.0993, 0.9524, 0.9062], ["Ga", 0.4979, 0.8311, 0.6952], ["Ga", 0.2623, 0.5864, 0.8685], ["Ga", 0.1643, 0.6657, 0.6902], ["O", 0.6893, 0.3518, 0.6679], ["O", 0.0252, 0.9956, 0.6697], ["O", 0.169, 0.5115, 0.7205], ["Sc", 0.9364, 0.7831, 0.9321], ["O", 0.1573, 0.3255, 0.9629], ["O", 0.8315, 0.1532, 0.9618], ["Ga", 0.0137, 0.8294, 0.6981], ["Sc", 0.6436, 0.1722, 0.6949], ["Ga", 0.0567, 0.1787, 0.7546], ["O", 0.5356, 0.5711, 0.7988], ["O", 0.6718, 0.348, 0.9621], ["O", 0.8372, 0.6748, 0.6688], ["Sc", 0.5634, 0.41, 0.8127], ["Sc", 0.5247, 0.3805, 0.9346], ["Ga", 0.1767, 0.1073, 0.9348], ["O", 0.2732, 0.4945, 0.9034], ["O", 0.3636, 0.2904, 0.7936], ["O", 0.077, 0.985, 0.8448], ["O", 0.6689, 0.3896, 0.7747], ["O", 0.6224, 0.1023, 0.868], ["O", 0.8221, 0.3455, 0.8443], ["O", 0.8325, 0.183, 0.6698], ["O", 0.5551, 0.927, 0.823], ["Sc", 0.9967, 0.3078, 0.7002], ["Sc", 0.8281, 0.5063, 0.8708], ["O", 0.4719, 0.6893, 0.8577], ["O", 0.9279, 0.1627, 0.8506], ["Sc", 0.5989, 0.7674, 0.8127], ["O", 0.6588, 0.826, 0.6696], ["O", 0.9139, 0.3426, 0.9088], ["O", 0.7905, 0.0456, 0.9049], ["O", 0.0081, 0.6596, 0.7143], ["Sc", 0.9956, 0.3347, 0.8214], ["Sc", 0.9337, 0.0033, 0.8816], ["O", 0.1669, 0.3512, 0.6676], ["Ga", 0.0036, 0.2866, 0.9382], ["Sc", 0.3624, 0.9887, 0.7385], ["Sc", 0.3479, 0.4665, 0.7781], ["Ga", 0.8869, 0.8514, 0.7633], ["O", 0.3418, 0.1874, 0.6681], ["O", 0.9175, 0.739, 0.7919], ["O", 0.9226, 0.6081, 0.9108], ["O", 0.3487, 0.672, 0.782], ["Sc", 0.4611, 0.6375, 0.9334], ["Sc", 0.4986, 0.1955, 0.8803], ["Sc", 0.172, 0.8675, 0.872], ["O", 0.9821, 0.4639, 0.9627], ["O", 0.081, 0.1901, 0.9107], ["O", 0.6743, 0.5349, 0.8512], ["Ga", 0.2482, 0.324, 0.8879], ["O", 0.1786, 0.9815, 0.7193], ["O", 0.5117, 0.9949, 0.9605], ["O", 0.0126, 0.9917, 0.9613], ["O", 0.5019, 0.5156, 0.6689], ["O", 0.1638, 0.8301, 0.9604], ["O", 0.3293, 0.6698, 0.6681], ["O", 0.805, 0.2257, 0.7886], ["O", 0.5048, 0.0357, 0.777], ["Ga", 0.5549, 0.3754, 0.739], ["O", 0.2775, 0.8476, 0.8335], ["O", 0.8188, 0.6487, 0.9643], ["O", 0.23, 0.3234, 0.8469], ["O", 0.732, 0.8774, 0.7764], ["O", 0.4852, 0.5025, 0.9643], ["Ga", 0.9188, 0.8136, 0.8296], ["O", 0.6569, 0.8229, 0.962], ["Sc", 0.3439, 0.4847, 0.7003], ["Ga", 0.8363, 0.3853, 0.7632], ["Ga", 0.6761, 0.6857, 0.6987], ["O", 0.4107, 0.4216, 0.7384], ["O", 0.6661, 0.3578, 0.9036], ["Ga", 0.8173, 0.2009, 0.8787], ["Sc", 0.6344, 0.1524, 0.8202], ["O", 0.7631, 0.8262, 0.843], ["O", 0.5908, 0.9951, 0.7217], ["O", 0.2146, 0.8153, 0.7729], ["O", 0.1516, 0.815, 0.6673], ["O", 0.0186, 0.5182, 0.7777], ["O", 0.5104, 0.8367, 0.914], ["Ga", 0.8378, 0.4408, 0.9348], ["Ga", 0.8343, 0.5103, 0.695], ["O", 0.5044, 0.9914, 0.668], ["Sc", 0.4704, 0.8849, 0.8699], ["Sc", 0.0851, 0.6809, 0.8099], ["O", 0.8262, 0.3532, 0.7205], ["O", 0.5116, 0.6839, 0.7159], ["O", 0.3575, 0.249, 0.9041]]}, "definitions": "The barrier for holes is the channel's valence edge less the insulator's, and that for electrons is the insulator's conduction edge less the channel's. By our own rule, the glass's valence edge passes over one filled level for every 20 anions, which in oxides usually puts it 0.2 to 0.7 eV under the highest, and with nitrogen can put it further. Its conduction edge passes over up to as many empty levels that are spread over fewer than ten atoms.", "run_times": ["r²SCAN and HSE06 on the channel's crystal (8 atoms): 8 s on 16 vCPUs (Intel Xeon).", "melt, quench and vibrations of the glass with PET-MAD, 6 runs (115 atoms): 1,742 to 2,979 s each on 4 vCPUs (AMD EPYC, Intel Xeon).", "r²SCAN relaxation of the glass in the DFT code, 6 runs (115 atoms): 110 to 466 s each on 16 vCPUs (AMD EPYC, Intel Xeon).", "levels of the glass in the DFT code, once with HSE06 and twice with dielectric-dependent PBE0, 6 runs (115 atoms): 327 to 579 s each on 16 vCPUs (AMD EPYC).", "melt and quench of the insulator on the channel with PET-MAD, 10 runs (285 atoms): 1,479 to 2,262 s each on 16 vCPUs (AMD EPYC).", "r²SCAN relaxation of the stack in the DFT code, 10 runs (381 atoms): 180 to 506 s each on 16 vCPUs (AMD EPYC, Intel Xeon)."]}